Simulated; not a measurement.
{"formula": "Na5AlO4", "space_group": "Pbca", "property": "orbital make-up of the electronic states", "method": {"name": "r²SCAN, with Löwdin's projections of the states", "program": "our DFT code", "known_error": "In our tests on 61 crystals, our DFT code and VASP agreed within 0.05 eV on a centre and 1 point on a share nine times in ten, but another choice of orbitals often changes a share by 10 to 60% of itself, and typically moves a centre by 0.1 eV, or by 0.3 for an early metal's d and 0.7 for a metal's p."}, "notes": ["Our DFT code projects the states on free atoms' orbitals, made orthogonal by Löwdin's method, and our own script averages over energy, so counts and shares are approximate.", "A shell's centre is the mean energy of the middle 80% of its filled states, over all its element's atoms, and its marks are the means around their 10% and 90% points. Its count includes its share of the bonds, so a formally empty shell has one too.", "What a shell has below the lowest energy that is counted, as in the 2s bands of N, O and F, is left out, so its count can be short.", "Energies are from the valence-band top, and states are counted down to −12 eV. A shell may have gaps between its marks, so its centre is a mean and needn't be a level. Weight in a distant band can pull a mark far out, and the centre too.", "The shares of the highest filled and the lowest empty state are means over any states that are degenerate with them. Those within 0.3 eV can differ, since a flatter band nearby can outweigh that state.", "The remaining notes are on the crystal's structure and ground state.", "The gap in r²SCAN is typically 20 to 30% too narrow, by our tests."], "caution": "Some of these results are doubtful; see the notes after them.", "structure": {"cell": {"a": 5.873, "b": 17.803, "c": 10.083}, "sites": [["Na", "8c", 0.0807, 0.1381, 0.199], ["Na", "8c", 0.0865, 0.5016, 0.1618], ["Na", "8c", 0.0868, 0.0645, 0.9399], ["Na", "8c", 0.1069, 0.7501, 0.0839], ["Na", "8c", 0.1091, 0.6727, 0.8277], ["Al", "8c", 0.1766, 0.1242, 0.4608], ["O", "8c", 0.1239, 0.6197, 0.0474], ["O", "8c", 0.198, 0.5484, 0.3735], ["O", "8c", 0.238, 0.6262, 0.6307], ["O", "8c", 0.2355, 0.7086, 0.3779]], "relaxed_in": "r²SCAN", "starting_structure": "a measured one from the Crystallography Open Database"}, "values": {"filled_shells": {"Al 3p": {"electrons_per_atom": 0.8, "centre_eV": -2.16, "lower_mark_eV": -2.4, "upper_mark_eV": -1.6}, "O 2p": {"electrons_per_atom": 5.3, "centre_eV": -1.15, "lower_mark_eV": -2.6, "upper_mark_eV": -0.2}}, "shares_within_0.3_eV_of_the_valence_band_top_percent": {"O 2p": 97, "the rest": 3}, "shares_within_0.3_eV_of_the_conduction_band_bottom_percent": {"O 2p": 4, "the rest": 96}, "shares_of_the_highest_filled_state_percent": {"O 2p": 98, "the rest": 2}, "shares_of_the_lowest_empty_state_percent": {"the rest": 99}}, "ground_state": {"method": "r²SCAN", "program": "our DFT code", "energy_above_hull_meV_per_atom": 0, "magnetic_order": "none"}, "notes_on_the_results": {"notes": ["The rest of the states lies in shells that aren't named, such as most elements' outer s, or in no orbital, as between the atoms. At the conduction-band bottom it is so large that the named shells are a poor description. Most metals' empty p shells aren't projected on, so their neighbours' counts and shares take in part of that weight.", "The remaining notes are on the crystal's structure and ground state.", "Learned potentials relaxed some other structures of this formula and put them higher, and DFT didn't calculate them, so one may still be lower."]}, "run_times": {"this_property": ["Our DFT code, r²SCAN single point with density of states (80 atoms, 45 k-points, 240-point k-mesh for the density of states): 7.1 min on 16 vCPUs (Intel Xeon)."]}}